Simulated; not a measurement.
{"step": "MoF6* → MoF5* + F*", "covered_by": "Si*, 6 in the cell, or 5.4 a nm²", "face": "Mo(321)", "about": "Part of a network of reactions for the thermal atomic layer deposition of Mo on itself. The slab was cut from the crystal at rev-vdW-DF2's lattice (a = 3.149 Å), and is 8.2 Å thick, with its lowest 45% of atoms held. It has narrow (110) terraces, between close-packed steps. In rev-vdW-DF2's tests of this slab with Cl, CO and an adatom, a finer k-mesh than the energies' moved an energy of adsorption by up to 0.02 eV (0.9%), a wider cell (where the site was the same) by 0.010 eV (0.5%), and more held layers by 0.007 eV (0.4%), where the percentages are of those energies' mean size.", "method": "Plane-wave PAW DFT in our DFT code. rev-vdW-DF2 made the structures and vibrations, from starts that learned potentials proposed, and r²SCAN+rVV10, optB88-vdW and RPBE are single points on those structures. optB88-vdW is close kin to rev-vdW-DF2, so their agreement shows little. RPBE has no dispersion, so it binds large fragments too weakly, to the slab and to each other. A star marks what is adsorbed. Energies are electronic, with no zero-point energy unless they say so. PET-MAD ran with D3 dispersion. The slab is Mo66, with its lowest 30 atoms held, in a cell of 1.11 nm² by 27.5 Å, with a dipole correction. Its k-mesh is 2×2 shifted for structures and 3×3 for energies, which are extrapolated from a Gaussian smearing of 0.2 eV. Each energy had a search for lower electronic states. rev-vdW-DF2's also tested for a magnet, and the other methods have spin only where it found one. In a bond or a structure the slab's atoms are marked (s) and the layer's (l), and z is from the slab's highest atom under the layer alone. Atoms count as bonded within 1.22 times the sum of their covalent radii plus 0.1 Å, and hollows of different stacking aren't told apart. Wavenumbers are with the slab held still, so by the reduced mass the stretch of a bond to one of its atoms is too low, by up to about half where that atom is much the lighter. The layer is held still too, so the stretch of a heavy atom's bond to one of its light atoms can be several times too low. The layer serves as the surface. Its atoms stay near their places in the lowest arrangement found in which all touch the slab, and none of the slab's moves by over about 1.8 Å. Each energy is taken against that layer alone. Whatever the equation names is added to the whole layer. Whether such a layer would form, or last at a process's temperature, isn't tested here. Each reactant and product is at its lowest found, in a cell of its own with the whole layer. But MoF6* was sought by landing the free molecule, so a lower form may lie behind a barrier. A path may pass through such a form, and the values still count from the given one.", "the_layer_alone_in_rev-vdW-DF2": {"copies_by_their_bonds": {"Si to 6 Mo": 6}, "contacts_of_bonding_length_between_copies": {"Si–Si": 6}}, "search": "The learned potential PET-MAD began 18 scans and 40 guesses with the bonds half made, and refined the lowest. DFT tried 4 of its lowest paths, and a lower one may exist. Moves between sites are taken to be faster than the step.", "known_errors": ["Against 15 barriers of small molecules on Ru, Rh, Ir and NiAl, derived from measurements (three are those of functionals that match molecular beams, one of them RPBE), the mean absolute error was 0.41 eV (46% of the mean size) in rev-vdW-DF2, 0.50 (55%) in r²SCAN+rVV10, 0.35 (39%) in optB88-vdW and 0.16 (18%) in RPBE. On average rev-vdW-DF2 put the 7 from the gas 0.56 eV (77%) too low, the 5 splittings on the surface 0.29 eV (31%) too low and the 3 recombinations 0.28 eV (22%) too high. In rev-vdW-DF2, 29 differences between them of over 0.2 eV (0.87 on average) were 58% off, and 86% had the right sign. So rev-vdW-DF2 missed our pass mark (0.2 eV and 25%, with differences under 50% off and 85% right in sign). RPBE met it. Trends between faces are barely tested. No measured case had a halogen, a precursor or a large ligand, or was on Mo or a silicide.", "In all 26 whole reactions that were checked against tabulated enthalpies (of metal halides, carbonyls and RuO₄), all four methods put the way from the gaseous precursor to the film too far uphill, by a mean 1.6 to 1.9 eV a molecule (47% to 57% of the mean size). Their spread doesn't show this error, and how it's shared among the steps is unknown.", "That check is of clean faces. Among spectators only two values were checked, water's binding among O on Ru and CO's barrier to burning among O on Rh (with 0.44 of a layer, against the measured 0.5), and the mean absolute error was 0.18 eV (20% of the mean size) in rev-vdW-DF2, 0.33 (37%) in r²SCAN+rVV10, 0.18 (21%) in optB88-vdW and 0.27 (30%) in RPBE. These are too few for a pass.", "A lower arrangement may exist. A fragment that is no step's reactant has seldom had such a start.", "Of 161 random states and tops on covered faces, a search twice as long from another seed found one lower by over 0.1 eV for 29 (18%), by 1.12 eV at most, and only a higher one for 25. It found one for 1 of the 2 that had none.", "In 14 random cases with no spin in the narrower cells, VASP's r²SCAN+rVV10 gave the saddles' heights over their two ends within 0.008 eV of this program's on average (1.0% of their mean size), and 0.04 eV at worst."], "outcome": "The top is a saddle that was converged on DFT's forces, with a negative curvature along its mode. DFT relaxations from its two sides gave the structures before and after it. Those could stop at 0.05 eV/Å, so either may be a shelf and no true minimum.", "top_above_the_reactants_eV": {"covered": {"rev-vdW-DF2": 0.36, "r²SCAN+rVV10": 0.37, "optB88-vdW": 0.38, "RPBE": 0.55, "range": "0.19 eV, 46% of their mean size (0.02 eV without RPBE)"}}, "top_above_the_free_molecule_eV": {"covered": {"rev-vdW-DF2": -1.65, "r²SCAN+rVV10": -2.3, "optB88-vdW": -1.86, "RPBE": -0.65, "range": "1.65 eV, 102% of their mean size (0.65 eV without RPBE)", "signs": "agree"}}, "rates": {"about": "By transition-state theory, at kT/h over the highest in free energy of the top and the two sides, with no tunnelling, diffusion or count of equivalent paths. Where two fragments meet, a constant is per site, and is to be multiplied by both coverages. The adsorbate's atoms vibrate harmonically on a rigid slab, with imaginary modes and those under 50 cm⁻¹ raised to that, which understates the entropy of what is loosely bound. They leave out the layer's own vibrations and the entropy of its arrangements. The products apart have no energy here, so no rise to them is counted.", "°C": [200, 300, 400], "forward": {"rev-vdW-DF2_zero_point_change_to_the_top_eV": 0.0, "rev-vdW-DF2_prefactor_over_the_top_at_300_°C_per_s": "4.5e+12", "log10_rate_constant_per_s": {"rev-vdW-DF2": [8.9, 9.6, 10.0], "r²SCAN+rVV10": [8.7, 9.4, 9.9], "optB88-vdW": [8.6, 9.3, 9.8], "RPBE": [6.9, 7.9, 8.6], "range": [2.0, 1.7, 1.4], "range_without_RPBE": [0.3, 0.3, 0.2]}}, "from_the_gas": {"about": "Of an ideal gas that is trapped at every collision, and then either leaves or takes this step, on 15 sites a nm².", "collisions_per_site_and_s_at_10_Pa": [5600.0, 5100.0, 4700.0], "log10_chance_per_collision": {"rev-vdW-DF2": [0.0, 0.0, 0.0], "r²SCAN+rVV10": [0.0, 0.0, 0.0], "optB88-vdW": [0.0, 0.0, 0.0], "RPBE": [0.0, 0.0, 0.0], "range": [0.0, 0.0, 0.0], "range_without_RPBE": [0.0, 0.0, 0.0]}}}, "in_rev-vdW-DF2": {"apart": {"MoF6*": "F to 1 Si; F to 1 Mo (×2)"}, "along_the_path": {"before": {"eV_against_the_top_on_the_structures_mesh": -0.15, "parting_Mo1–F4_Å": 2.39, "bonded": "F to 1 Si; F to 1 Mo (×2)"}, "top": {"eV_against_the_top_on_the_structures_mesh": 0.0, "parting_Mo1–F4_Å": 2.58, "bonded": "Mo to 1 Mo; F to 1 Si; F to 1 Mo (×2)"}, "after": {"eV_against_the_top_on_the_structures_mesh": -0.73, "parting_Mo1–F4_Å": 4.33, "bonded": "Mo to 3 Mo; F to 1 Si; F to 2 Mo; F to 1 Mo"}}, "at_the_top": {"bonds_to_the_slab_Å": {"Mo1–Mo(s)": [3.44], "F4–Si(l)": [1.66], "F6–Mo(s)": [2.09], "F7–Mo(s)": [2.1]}, "own_bonds_Å": {"Mo1–F2": 1.85, "Mo1–F3": 1.87, "Mo1–F5": 1.86, "Mo1–F6": 2.11, "Mo1–F7": 2.06}, "bader_charge_e": -1.66, "bader_charges_e": {"Mo1": 2.31, "F2": -0.55, "F3": -0.59, "F4": -0.88, "F5": -0.54, "F6": -0.72, "F7": -0.71}, "work_function_eV": {"the_layer_alone": 4.76, "with_it": 5.88}, "moment_of_the_cell_μB": 1.47, "wavenumbers_cm-1": "78i 32 42 55 71 85 111 144 163 177 202 214 249 282 348 399 405 557 605 621 661", "structure_Å": "Mo1 0.00 0.00 2.90; F2 -1.29 0.65 4.07; F3 -0.08 -1.80 3.40; F4 -2.40 -0.79 2.38; F5 1.32 0.68 4.02; F6 1.80 -0.56 1.96; F7 0.05 1.91 2.15; Mo(s) 0.44 1.93 0.09; Si(l) -2.64 -1.24 0.80; Mo(s) 2.44 0.08 0.08"}}, "notes": ["On the clean face's lowest proposed path DFT found no saddle, as it only falls towards the products, so there is no top to compare.", "MoF6* is taken as it lands from the gas, with no full bond from its Mo to the slab. A form with one may be much lower, and may be the one in which it lands on another face.", "Past the top further bonds part, to give MoF4* + 2 F*, so the path doesn't end at the equation's products."], "run_times": ["a search for a fragment's layers with the learned potential PET-MAD (92 atoms): 1,812 s on 16 vCPUs (AMD EPYC).", "anneals by molecular dynamics, and relaxations with a learned potential, and not DFT (72 atoms): 118 s on one shared H100.", "relaxations with a learned potential, and not DFT (72 atoms): 1 s on one shared H100.", "rev-vdW-DF2 relaxation of a slab in our DFT code, 2 runs (72 atoms): 75 to 80 s each on 16 vCPUs (AMD EPYC, Intel Xeon).", "rev-vdW-DF2 single point on a slab in our DFT code, with a search for lower electronic states, 4 runs (72 to 79 atoms): 68 to 724 s each on 16 vCPUs (AMD EPYC, Intel Xeon).", "a search for a fragment's poses with the learned potential PET-MAD (79 atoms): 1,010 s on 16 vCPUs (Intel Xeon).", "a search for a step's saddles with the learned potential PET-MAD (79 atoms): 1,656 s on 16 vCPUs (AMD EPYC).", "rev-vdW-DF2 search for a saddle and its ends in our DFT code, with the learned potential PET-MAD choosing the steps (79 atoms): 10,560 s on 16 vCPUs (Intel Xeon).", "r²SCAN+rVV10 single point on a slab in our DFT code, with a search for lower electronic states, 2 runs (72 to 79 atoms): 173 to 2,398 s each on 16 vCPUs (AMD EPYC, Intel Xeon).", "optB88-vdW single point on a slab in our DFT code, with a search for lower electronic states, 2 runs (72 to 79 atoms): 57 to 371 s each on 16 vCPUs (AMD EPYC).", "RPBE single point on a slab in our DFT code, with a search for lower electronic states, 2 runs (72 to 79 atoms): 47 to 1,181 s each on 16 vCPUs (AMD EPYC, Intel Xeon).", "rev-vdW-DF2 force constants of an adsorbate by finite differences in our DFT code, 2 runs (79 atoms): 752 to 1,721 s each on 16 vCPUs (Intel Xeon)."]}